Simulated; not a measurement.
{"formula": "Pt2CuSn", "space_group": "Pmmn", "property": "electric field gradients and quadrupole couplings", "method": {"name": "r²SCAN", "program": "dft", "known_error": "These runs use's own PAW data, which differ from the ground state's."}, "notes": ["The gradients are for atoms at rest. Vzz is the tensor's principal value of largest size. A coupling is the size of eQVzz/h, for the isotope's tabulated quadrupole moment Q (Stone, IAEA, INDC(NDS)-0833, 2021).", "Spin–orbit coupling is left out, which can move the gradients at and beside Pt and Sn. In our tests it moved some heavy elements' by next to nothing, and Bi's in Bi₂Se₃ by over half.", "We haven't compared a gradient at Pt with measurement, so the known error doesn't cover it."], "caution": "Some of these results are doubtful; see the notes after them.", "values": {"sites": {"Pt": {"Vzz_1e21_V_per_m2": -11.8, "asymmetry": 0.4, "Vzz_axis": "towards a neighbouring Pt"}, "Cu": {"Vzz_1e21_V_per_m2": 1.52, "asymmetry": 0.31, "isotope": "63Cu", "quadrupole_coupling_size_MHz": 8.09, "highest_NQR_line_MHz": 4.11}, "Sn": {"Vzz_1e21_V_per_m2": 2.92, "asymmetry": 0.77}}}, "structure": {"origin_choice": 2, "cell": {"a": 4.617, "b": 5.647, "c": 4.782}, "sites": [["Pt", "4e", 0.25, 0.4998, 0.2007], ["Cu", "2a", 0.25, 0.25, 0.7125], ["Sn", "2b", 0.25, 0.75, 0.6944]], "relaxed_in": "r²SCAN", "starting_structure": "a calculated one from the Alexandria database"}, "ground_state": {"method": "r²SCAN", "program": "dft", "energy_above_hull_meV_per_atom": 55, "magnetic_order": "none"}, "notes_on_the_results": {"notes": ["By Löwdin's projections in the DFT code, Pt's d orbitals hold 9.16 electrons, and dxy + dx²−y² − (dxz + dyz)/2 − dz² is +0.05, with z along the axis of Vzz. These counts move charge from anions to cations, so they compare only between sites with like neighbours, and to about 0.03 electron. A positive imbalance makes Vzz more positive, but uneven p orbitals, which aren't counted, often outweigh it.", "The gradient at Pt is what is left of large parts that cancel.", "At Cu and Sn, a coarser mesh of k-points may change the gradient by up to a quarter, or by 0.04 × 10²¹ V/m² where it is small.", "The remaining notes are on the crystal's structure and ground state.", "Another structure of this formula, one from Alexandria in space group I4/mmm, lies 12 meV per atom below the crystal."]}, "run_times": {"this_property": ["r²SCAN single point with electric field gradients (8 atoms, 3,120 k-points): 1.8 min on 4 vCPUs (Intel Xeon).", "r²SCAN single point with electric field gradients on a coarser k-mesh as a check (8 atoms, 1,440 k-points): 52 s on 4 vCPUs (Intel Xeon).", "r²SCAN single point (8 atoms, 756 k-points): 38 s on 4 vCPUs (AMD EPYC).", "Together these used 13 vCPU-minutes."]}}